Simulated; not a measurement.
{"material": "amorphous SiO₂/largely crystalline HfO₂ with an oxide layer of Hg, at 10.9×10¹⁴ cations/cm²", "family": "thinner and thicker dipole layers between amorphous silica and largely crystalline hafnia", "design": {"dopant": "Hg", "codopant": null, "share": 50, "cations": 12}, "added_cations_1e14_per_cm2": {"Hg": 10.88}, "method": "Learned potentials made this structure. NEP89 quenched the two films, and PET-MAD relaxed them, and then, with every mass set to 25 u, melted the middle of the stack at 5000 K, held it at 3200 K for 4.5 ps, cooled it to 1400 K in 9 ps and then to 100 K, and relaxed it. r²SCAN at 500 eV (PAW, Γ point, dipole correction) then relaxed it for up to 12 steps, towards 0.12 eV/Å. Atoms tagged 0 stayed where the potentials put them, and those tagged 2 moved as one body. The undoped stacks' and crystalline oxides' values were calculated beforehand in the DFT code, with the same PAW files. A threshold shift is the vacuum step of a blank, which is the same stack with a layer of HfO₂, less this stack's. The blank's layer has as many cations as this one. What HSE06 adds to the blank is taken from a blank with eight. No cell was tested for whether bonds still join the silica to the hafnia.", "check_against_measurements": "At this dose the method failed its check. With La, Al and Y, mean shifts from the blank were 0.37 V off, where predicting no shift gives 0.29, though the three came out in the measured order. From the stack with no layer, which wasn't the check's zero, they were 0.20 V off. The measured values were interpolated or scaled from other doses, and the other elements and quantities are unchecked at this one. No measured shift was compared for Hg.", "limits": "There is no silicon channel, gate metal or fixed charge, and the layer was put at the interface by hand. The potentials have no explicit long-range electrostatics. PET-MAD's energies favour large dipoles more than r²SCAN's do, so it probably exaggerates differences between layers. The slab's free faces can set its gap. The melt's height is fixed by an assumed volume for each oxide, which the added thickness mostly repeats.", "note": "This is one small glass. Its step scatters from glass to glass by 0.6 to 1.2 V, depending on the layer, so only the mean of many is a prediction. A state's shares are as the DFT code divides it among the atoms, and another division would give other shares.", "zero_of_the_shifts": "The blank only adds HfO₂ to HfO₂, which should shift nothing, yet its vacuum step lies 0.41 ± 0.05 V from that of the stack with no layer, for an unknown cause. So the zero of these shifts is unsure by about that much, and those from the blank were mostly more negative than the measured ones.", "left_out_of_the_mean_because": "the gap was under 0.2 eV", "r2SCAN": {"vacuum_step_hafnia_less_silica_eV": -0.847, "slab_gap_eV": 0.177, "highest_filled_state_shares": {"Si": 0.0, "O": 0.82, "Hf": 0.03, "Hg": 0.15}, "lowest_empty_state_shares": {"Si": 0.0, "O": 0.77, "Hf": 0.03, "Hg": 0.19}, "threshold_shift_V": -1.229, "largest_force_left_eV_per_angstrom": 0.092, "dopants": {"Hg": {"effective_coordination_number": 2.88, "oxygen_bond_angstrom": 2.174, "share_of_its_oxygens_on_Si": 0.24, "share_of_its_oxygens_on_Hf": 0.68}}, "Si_O_Si_bridges": 45, "oxygens_on_one_Si": 6, "O_O_bonds": 0}, "structure_from_the_learned_potentials": {"cell_angstrom": [10.5, 10.5, 30.0], "elements": "Si Si Si O O Si O Si O O O O O Si O Si O Si O O O Si O O Si O O O O O Si Si Si O Si Si O Si O O O O Si O Si O O O O O Si Si O O O Si Si O O O Si O O Si O O O O O O O O Hf O O O Hf O O O O O O O O O O O Hf Hf O O O O Hf O Hf Hf Hf Hf Hf O O O O Hf O Hf O Hf Hf O O O O Hf O O Hf O Hf Hf Hf O O Hf Hf O Hf Hf O O O O Hf O O O O O O O O O Hg Hg Hg O Hg O O O Hg O O Hg O Hg O O Hg Hg Hg Hg O O O Hg", "tags": "100000100111101010100010000011111100110000011010001111111110111101101000122212212212222111111221112121211212122211211122211221112212212111221221111111111111111111111111", "positions_angstrom": [[3.41, 6.364, 11.754], [4.351, 6.326, 8.69], [2.448, 8.462, 7.841], [2.838, 4.144, 6.0], [7.627, 9.33, 5.143], [5.653, 1.527, 7.59], [5.131, 0.788, 8.914], [7.677, 0.293, 5.837], [6.146, 0.677, 6.271], [0.472, 1.269, 11.336], [8.638, 7.872, 12.586], [1.899, 6.751, 12.274], [0.672, 1.122, 15.593], [7.079, 5.138, 5.943], [6.786, 8.624, 10.873], [1.261, 4.443, 6.25], [3.682, 4.89, 12.403], [0.442, 7.311, 6.191], [4.32, 9.575, 10.72], [1.574, 8.473, 6.457], [0.241, 3.421, 5.449], [9.214, 2.897, 5.766], [8.639, 2.178, 12.112], [8.537, 1.519, 5.106], [8.112, 7.9, 5.773], [5.745, 7.101, 8.531], [7.882, 7.853, 7.394], [10.353, 6.924, 7.642], [9.517, 4.191, 9.81], [8.798, 10.204, 11.566], [0.158, 7.446, 9.188], [1.826, 2.037, 10.908], [8.734, 5.216, 10.819], [0.76, 6.067, 9.815], [7.291, 6.694, 8.383], [4.309, 4.074, 6.679], [9.069, 1.296, 9.574], [8.415, 8.667, 11.235], [3.362, 9.729, 8.189], [4.557, 2.524, 6.991], [8.149, 4.062, 5.381], [8.451, 0.153, 7.255], [8.473, 1.536, 8.123], [9.494, 8.22, 10.035], [3.85, 0.028, 9.504], [7.405, 5.312, 7.535], [1.392, 8.48, 9.083], [3.285, 7.091, 7.755], [7.002, 2.208, 8.193], [9.685, 7.836, 5.339], [5.362, 8.782, 11.698], [9.376, 1.13, 11.138], [9.853, 5.723, 11.882], [7.578, 4.52, 11.712], [0.715, 4.602, 15.954], [0.587, 5.924, 12.946], [7.825, 3.376, 12.866], [1.512, 3.452, 10.179], [8.675, 3.982, 14.095], [4.376, 4.826, 8.114], [2.695, 3.769, 13.109], [3.686, 6.269, 10.156], [2.676, 2.396, 12.235], [0.566, 4.504, 9.402], [0.984, 4.418, 7.87], [2.716, 1.064, 9.983], [5.611, 9.501, 13.131], [9.368, 2.627, 7.363], [0.072, 6.556, 14.326], [7.318, 6.586, 5.208], [1.026, 5.926, 5.613], [5.529, 4.662, 5.753], [1.391, 10.087, 20.637], [3.95, 6.428, 23.071], [6.437, 1.182, 24.83], [3.95, 9.927, 23.073], [6.691, 2.894, 20.775], [6.48, 6.428, 22.873], [1.232, 6.424, 22.894], [5.298, 4.707, 21.291], [6.436, 4.679, 24.828], [3.638, 1.174, 24.891], [8.136, 10.135, 19.069], [8.877, 8.176, 24.894], [1.192, 4.674, 24.85], [6.437, 8.184, 24.823], [9.206, 2.921, 23.079], [0.274, 10.448, 19.04], [6.754, 9.878, 20.723], [10.027, 6.29, 16.31], [5.305, 1.136, 21.257], [0.005, 4.67, 21.211], [5.412, 8.162, 21.233], [6.479, 9.935, 22.869], [2.489, 6.425, 24.474], [7.933, 8.197, 20.928], [1.319, 6.241, 20.602], [9.138, 4.599, 19.292], [10.324, 1.173, 23.374], [9.229, 1.227, 19.629], [7.73, 9.926, 24.458], [0.011, 2.925, 19.23], [1.234, 9.926, 22.893], [2.584, 4.614, 21.077], [2.904, 6.397, 19.361], [2.488, 2.924, 24.473], [8.298, 7.232, 16.211], [10.321, 4.673, 23.376], [0.229, 5.875, 18.933], [7.73, 6.426, 24.461], [2.489, 9.925, 24.474], [9.206, 9.924, 23.077], [0.311, 7.944, 17.219], [2.572, 1.322, 20.83], [6.481, 2.924, 22.871], [1.393, 2.974, 20.746], [3.287, 3.366, 14.558], [7.846, 1.178, 21.115], [7.729, 2.922, 24.46], [3.637, 8.175, 24.89], [5.068, 4.678, 23.354], [4.128, 4.709, 19.665], [6.741, 6.543, 20.75], [1.234, 2.919, 22.892], [3.952, 2.926, 23.075], [6.883, 6.149, 17.296], [4.151, 1.075, 19.451], [8.744, 4.88, 17.246], [5.067, 8.179, 23.352], [5.069, 1.177, 23.354], [5.727, 4.419, 17.212], [1.193, 8.177, 24.851], [8.876, 4.672, 24.892], [5.551, 6.115, 19.12], [10.322, 8.175, 23.376], [7.792, 4.666, 20.866], [0.65, 8.161, 21.039], [2.944, 9.774, 19.463], [1.193, 1.177, 24.851], [8.879, 1.172, 24.892], [2.75, 3.162, 19.016], [9.207, 6.425, 23.082], [3.636, 4.677, 24.889], [7.982, 2.796, 19.106], [3.421, 8.765, 15.475], [0.327, 9.777, 16.452], [4.186, 8.159, 18.705], [5.211, 2.907, 19.435], [6.55, 2.616, 16.761], [4.585, 7.417, 12.19], [5.544, 10.172, 19.167], [1.2, 4.399, 13.14], [1.727, 3.951, 17.481], [5.808, 7.954, 17.227], [7.946, 6.275, 9.825], [9.423, 8.262, 19.105], [7.395, 0.951, 15.953], [7.422, 6.964, 13.868], [0.043, 1.212, 21.266], [6.273, 6.003, 15.197], [6.614, 9.756, 16.75], [9.938, 2.735, 15.092], [4.856, 4.614, 14.912], [2.607, 1.318, 16.331], [8.014, 6.422, 19.059], [6.373, 2.862, 13.386], [4.266, 1.196, 17.358], [6.051, 0.911, 13.332]]}, "structure_after_r2SCAN": {"cell_angstrom": [10.5, 10.5, 30.0], "elements": "Si Si Si O O Si O Si O O O O O Si O Si O Si O O O Si O O Si O O O O O Si Si Si O Si Si O Si O O O O Si O Si O O O O O Si Si O O O Si Si O O O Si O O Si O O O O O O O O Hf O O O Hf O O O O O O O O O O O Hf Hf O O O O Hf O Hf Hf Hf Hf Hf O O O O Hf O Hf O Hf Hf O O O O Hf O O Hf O Hf Hf Hf O O Hf Hf O Hf Hf O O O O Hf O O O O O O O O O Hg Hg Hg O Hg O O O Hg O O Hg O Hg O O Hg Hg Hg Hg O O O Hg", "tags": "100000100111101010100010000011111100110000011010001111111110111101101000122212212212222111111221112121211212122211211122211221112212212111221221111111111111111111111111", "positions_angstrom": [[3.541, 6.397, 11.749], [4.351, 6.326, 8.69], [2.448, 8.462, 7.841], [2.838, 4.144, 6.0], [7.627, 9.33, 5.143], [5.653, 1.527, 7.59], [5.139, 0.792, 8.916], [7.677, 0.293, 5.837], [6.146, 0.677, 6.271], [0.517, 1.375, 11.369], [8.749, 7.928, 12.59], [2.022, 6.771, 12.215], [1.111, 1.069, 15.352], [7.079, 5.138, 5.943], [6.87, 8.678, 10.884], [1.261, 4.443, 6.25], [3.844, 4.931, 12.4], [0.442, 7.311, 6.191], [4.368, 9.566, 10.702], [1.574, 8.473, 6.457], [0.241, 3.421, 5.449], [9.214, 2.897, 5.766], [8.626, 2.174, 12.068], [8.537, 1.519, 5.106], [8.112, 7.9, 5.773], [5.745, 7.101, 8.531], [7.882, 7.853, 7.394], [10.353, 6.924, 7.642], [9.573, 4.181, 9.846], [8.93, 10.22, 11.571], [0.181, 7.443, 9.177], [1.898, 2.071, 10.904], [8.8, 5.239, 10.826], [0.8, 6.075, 9.803], [7.291, 6.694, 8.383], [4.309, 4.074, 6.679], [9.109, 1.293, 9.56], [8.497, 8.705, 11.233], [3.362, 9.729, 8.189], [4.557, 2.524, 6.991], [8.149, 4.062, 5.381], [8.451, 0.153, 7.255], [8.473, 1.536, 8.123], [9.519, 8.216, 10.019], [3.866, 0.018, 9.498], [7.405, 5.312, 7.535], [1.404, 8.485, 9.084], [3.285, 7.091, 7.755], [7.002, 2.208, 8.193], [9.685, 7.836, 5.339], [5.44, 8.833, 11.689], [9.435, 1.162, 11.12], [9.944, 5.757, 11.871], [7.678, 4.571, 11.783], [0.986, 4.509, 15.917], [0.736, 5.92, 12.857], [7.954, 3.397, 12.896], [1.605, 3.481, 10.161], [8.918, 3.907, 14.084], [4.376, 4.826, 8.114], [2.856, 3.792, 13.059], [3.738, 6.283, 10.161], [2.817, 2.418, 12.194], [0.612, 4.508, 9.406], [0.984, 4.418, 7.87], [2.724, 1.04, 9.986], [5.669, 9.59, 13.104], [9.368, 2.627, 7.363], [0.311, 6.559, 14.256], [7.318, 6.586, 5.208], [1.026, 5.926, 5.613], [5.529, 4.662, 5.753], [1.93, 10.089, 20.574], [4.605, 6.457, 22.925], [7.092, 1.21, 24.684], [4.605, 9.956, 22.927], [7.287, 2.942, 20.645], [7.135, 6.457, 22.727], [1.888, 6.453, 22.748], [5.938, 4.714, 21.08], [7.092, 4.708, 24.682], [4.293, 1.203, 24.745], [8.525, 10.27, 18.878], [9.532, 8.204, 24.748], [1.847, 4.703, 24.704], [7.092, 8.213, 24.677], [9.862, 2.95, 22.933], [0.651, 10.218, 18.97], [7.308, 9.937, 20.607], [10.406, 6.25, 16.202], [5.928, 1.132, 21.064], [0.655, 4.699, 21.051], [6.041, 8.207, 21.088], [7.134, 9.964, 22.723], [3.144, 6.454, 24.328], [8.587, 8.323, 20.838], [1.936, 6.259, 20.432], [9.747, 4.598, 19.15], [10.98, 1.201, 23.228], [9.765, 1.261, 19.512], [8.385, 9.955, 24.312], [0.586, 2.916, 19.101], [1.889, 9.955, 22.747], [3.226, 4.661, 20.804], [3.558, 6.483, 19.145], [3.144, 2.952, 24.328], [8.684, 7.219, 16.069], [10.977, 4.701, 23.23], [0.833, 5.88, 18.759], [8.385, 6.454, 24.315], [3.144, 9.954, 24.328], [9.862, 9.952, 22.931], [0.755, 7.928, 16.994], [3.163, 1.344, 20.674], [7.137, 2.953, 22.725], [2.017, 3.025, 20.594], [3.466, 3.409, 14.509], [8.47, 1.218, 21.015], [8.385, 2.951, 24.314], [4.292, 8.204, 24.744], [5.723, 4.706, 23.208], [4.82, 4.744, 19.395], [7.424, 6.637, 20.668], [1.889, 2.948, 22.746], [4.608, 2.955, 22.929], [7.282, 6.248, 17.195], [4.664, 1.149, 19.303], [9.064, 4.927, 17.23], [5.722, 8.208, 23.206], [5.725, 1.206, 23.208], [5.941, 4.568, 17.362], [1.848, 8.205, 24.705], [9.531, 4.701, 24.746], [6.192, 6.328, 19.058], [10.978, 8.204, 23.23], [8.422, 4.747, 20.669], [1.284, 8.162, 20.904], [3.382, 9.841, 19.222], [1.849, 1.206, 24.705], [9.535, 1.2, 24.746], [3.354, 3.175, 18.807], [9.862, 6.453, 22.936], [4.291, 4.705, 24.743], [8.549, 2.821, 18.986], [3.826, 8.596, 15.476], [0.76, 9.688, 16.076], [4.755, 8.25, 18.816], [5.812, 2.873, 19.292], [6.791, 2.782, 16.705], [4.713, 7.444, 12.189], [5.983, 10.059, 19.031], [1.349, 4.398, 13.053], [2.227, 3.918, 17.307], [6.259, 8.054, 17.057], [7.978, 6.266, 9.821], [9.966, 8.37, 18.917], [7.639, 1.159, 15.809], [7.611, 6.933, 13.842], [0.672, 1.214, 21.087], [6.585, 5.873, 15.202], [6.979, 9.891, 16.553], [10.264, 2.627, 14.928], [5.031, 4.649, 14.894], [3.002, 1.247, 16.206], [8.672, 6.665, 18.933], [6.497, 2.942, 13.458], [4.688, 1.168, 17.22], [6.138, 0.991, 13.347]]}, "run_times": ["melt and quench of 2 cells with the learned potential PET-MAD, 64 runs (168 atoms): 2,185 to 7,542 s each on 4 vCPUs (AMD EPYC, Intel Xeon).", "r²SCAN relaxation, 117 runs (168 atoms): 182 to 1,627 s each on 16 vCPUs (AMD EPYC, Intel Xeon).", "HSE06 single point, 3 runs (168 atoms): 560 to 1,955 s each on 16 vCPUs (AMD EPYC, Intel Xeon)."]}